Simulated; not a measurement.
{"property": "core-level binding energies and their shifts (XPS)", "surface": "β-Si₃N₄(0001) with 6.0 NH₂ and 6.0 NH per nm²", "species": "What this step leaves on the surface.", "step": "Co-reactant's ligand exchange, on β-Si₃N₄(0001) with 6.0 NH₂ and 6.0 NH per nm²: first Zr(NMe₂)₄ binds at N–H and loses NMe₂ as HNMe₂; and in this step NH₃ replaces the grafted group's NMe₂ with NH₂, releasing HNMe₂", "equation": "N–Zr(NMe₂)₃* + NH₃ → N–Zr(NH₂)(NMe₂)₂* + HNMe₂", "notation": "A star marks what is bound to the surface. The atoms before a grafted atom count the surface's hydrogens that its ligands have taken, and it may be bonded to more. NMe₂ is dimethylamido.", "molecules": ["Zr(NMe₂)₄, tetrakis(dimethylamido)zirconium (TDMAZ)", "NH₃, ammonia", "HNMe₂, dimethylamine"], "structure_from": "r²SCAN+rVV10 in our DFT code relaxed it, after a search with a learned potential. In that functional the step's energy is -0.03 eV, where a negative one is downhill. That doesn't show that the step occurs, and the product may have lower forms.", "series": ["Core levels after a step on several surfaces: first Zr(NMe₂)₄ binds at X–H and loses NMe₂ as HNMe₂; and in this step NH₃ replaces the grafted group's NMe₂ with NH₂, releasing HNMe₂, changing the surface", "Core levels after a step on β-Si₃N₄(0001) with 6.0 NH₂ and 6.0 NH per nm²: first M(NMe₂)₄ binds at N–H and loses NMe₂ as HNMe₂; and in this step NH₃ replaces the grafted group's NMe₂ with NH₂, releasing HNMe₂, changing the central atom M", "Core levels after a step on β-Si₃N₄(0001) with 6.0 NH₂ and 6.0 NH per nm²: first ZrL₄ binds at N–H and loses L as HL; and in this step NH₃ replaces the grafted group's L with NH₂, releasing HL, changing the ligand L", "Core levels after a step on β-Si₃N₄(0001) with 6.0 NH₂ and 6.0 NH per nm²: first a precursor of Zr binds at N–H and loses NMe₂ as HNMe₂; and in this step NH₃ replaces the grafted group's NMe₂ with NH₂, releasing HNMe₂, changing the rest of the precursor", "Core levels after a step on β-Si₃N₄(0001) with 6.0 NH₂ and 6.0 NH per nm²: first Zr(NMe₂)₄ binds at N–H and loses NMe₂ as HNMe₂; and in this step HY replaces the grafted group's NMe₂ with Y, releasing HNMe₂, changing the molecule HY", "Core levels after a step on β-Si₃N₄(0001) with 6.0 NH₂ and 6.0 NH per nm²: NH₃ replaces one NMe₂ of grafted Zr(NMe₂)₄ after another, changing the number of ligands already replaced"], "slab": "The slab was cut from the bulk crystal, with five atomic planes. Its lowest layers are held at the bulk's places, and their cut bonds are capped with H. Its top was annealed with the learned potential PET-MAD-S 1.6, and r²SCAN+rVV10 then chose among several forms. Here its cell has 45 Si, 72 N, 58 H, Zr and 4 C in all, on 1.50 nm², which makes 0.67 of the added species per nm². The crystal's own narrow channels run straight through the slab, to its held back.", "definition": "A binding energy is the energy that takes one electron out of that atom's core shell, with the other electrons relaxed and the nuclei held, as in the main line of an X-ray photoelectron spectrum (XPS). It counts from the clean face's vacuum level, with the substrate's own lines held where they are on the clean face, as spectra are aligned in practice. A measured spectrum counts from the sample's Fermi level, and so lies several eV lower, so it's the distances between the lines here, the substrate's included, that compare with one. A shift is this line less the other, so that a positive one is a higher binding energy. Its initial-state part is the change in the depth of the shell's Kohn–Sham level without a hole, and its final-state part is the rest, which is negative where the hole is better screened. Satellites, multiplets and vibrations are left out.", "method": "Plane-wave PAW DFT in VASP 6.6.1, in r²SCAN, HSE06 and PBEsol, all on that one structure, with a cutoff of 450 eV, real-space projectors, Gaussian smearing of 0.05 eV, the Γ point, and the Coulomb kernel cut off across the vacuum. The PAW files are Si_GW, N_GW, H, Zr_sv and C. Each energy is the difference of two self-consistent total energies, with and without the hole (ΔSCF). The hole is spherical and has no spin, and the rest of the core is frozen. The runs have no spin. The electron leaves the slab. Our own classical correction turns the thin slab, with a hole in every cell, into a thick solid with one hole. It treats the hole as a charge in a layered dielectric (after Komsa and Pasquarello, Phys. Rev. Lett. 110, 095505, 2013), whose permittivity is the slab's own answer to a field in r²SCAN. With a hole the bands' fillings are held, with few or no empty bands, so VASP's warnings of too few bands and of their order are expected. The energy is minimised until a step gains under 3 meV, or for at most 16 steps (twice, if those still gain over 30), in PBEsol from the ground state's orbitals, and then in each other functional from the last one's. That aims at the state which grows out of the ground state, though where the hole pulls an empty level down, electrons can drift into it. Charges are Bader's, from critic2, and count the hole's own. They're only a rough guide to a shift, since a hole makes its atom's basin swell, and the border between two atoms of one element moves easily. So a species' gain of Bader electrons overstates what the hole draws from the slab, most of all where its atom is bonded to the surface. A bond here is a distance within about 0.4 Å of the sum of two covalent radii.", "scale": "The calculation gives only differences, so each functional is made to match one measured line of each element, which no shift depends on: Zr 3d5/2 at 178.8 eV from the Fermi level in zirconium (as given by the X-Ray Data Booklet), with HSE06 made to match r²SCAN on ZrCl4 gas instead; N 1s at 405.52 eV in NH3 gas (as given by Jana and Herbert, 2023); C 1s at 290.84 eV in CH4 gas (as given by Wang and Chong, 2025); Si 2p3/2 at 107.1 eV in SiH4 gas (our estimate from the 107.3 eV that Ozaki et al., 2016 give for Si 2p, which we take for the doublet's centre). ", "known_errors": "Our lab check was on OH, water and small molecules on oxides, half of them on TiO₂. r²SCAN missed 14 measured shifts between two lines of one element in one sample by 0.30 eV on average, or 11% of their mean size (HSE06 by 0.31 eV and PBEsol by 0.29 eV), and by 1.1 at most, and had the right sign in 14 of the 14 of 0.2 eV or more. It missed 4 distances between lines of unlike elements by 0.34 eV on average, or 0.16% (HSE06 by 0.26 eV and PBEsol by 0.53 eV), and by 0.5 at most. That met our own marks. It had no case like this one, with such a species on this sort of substrate, so these values' errors may be larger. A transition metal's own line in a compound is less sure: r²SCAN missed 6 measured shifts of Ti, Cr, Fe and Co between gases by 0.45 eV on average, or 18% (HSE06 by 0.30 eV). The scale of Zr is set in a metallic crystal, and carries over to other materials less well. On such scales r²SCAN's binding energies of gases were off from measurements by -0.1 to +0.1 eV for Sn, -1.2 to -0.3 eV for Ti, -1.1 to -0.3 eV for Cr, +0.3 to +0.4 eV for Fe and +0.2 to +0.9 eV for Co (at most 0.3%), and no other element was tested. A distance between such a line and another element's has that error too, and shifts between like compounds should be surer. On the molecules by which we chose the PAW files, r²SCAN's shifts differed on average from those of all-electron PySCF, whose whole core relaxes, by 0.05 eV for Zr (2%; 4 molecules; 0.05 eV in the final-state part alone), 0.04 eV for N (1%; 8 molecules; 0.02 eV in the final-state part alone), 0.05 eV for C (1%; 10 molecules; 0.03 eV in the final-state part alone) and 0.18 eV for Si (7%; 6 molecules; 0.11 eV in the final-state part alone). In tests on a few insulators and semiconductors, a line moved by 0.03 eV on average and 0.16 at most with the holes twice as far apart, at the same coverage (21 holes, in PBEsol); by 0.03 eV on average and 0.10 at most with a thicker slab (9 holes, in PBEsol); by 0.01 eV on average and 0.08 at most with a finer k-mesh (15 holes, in PBEsol); by 0.03 eV on average and 0.13 at most with a cutoff of 600 eV and exact projectors (9 holes, in r²SCAN). Between our thin slabs of one compound, the distance of the substrate's own lines from each other varies by up to about 0.4 eV (0.7 in SrTiO₃). No shift of a surface species from a free molecule was checked against measurements, and such a one also has the error of the face's vacuum level. The lines are for this coverage, and include the field of the species in the other cells. In three PBEsol tests outside metals, a quarter of the coverage moved a line by 0.14 to 0.37 eV, or 14 to 27% of the species' change to the vacuum level. A line also depends on its structure: bonds 0.02 Å shorter moved one molecule's Hf 4f by 0.22 eV.", "substrate": {"about": "Its own lines are of a hole on one atom near the clean slab's middle, which is only 4 Å under its outermost atoms, moved by their initial-state shifts to the mean of that element's atoms there.", "binding_energy_eV": {"Si 2p3/2": {"r²SCAN": 104.67, "HSE06": 104.68, "PBEsol": 104.55}, "N 1s": {"r²SCAN": 400.42, "HSE06": 400.44, "PBEsol": 400.55}}, "standard_deviation_of_those_atoms'_levels_in_r²SCAN_eV": {"Si": 0.05, "N": 0.1}, "electronic_permittivity_in_the_slab's_middle_in_r²SCAN": 4.1, "change_of_the_vacuum_level_from_the_clean_face's_in_r²SCAN_eV": 0.57}, "lines": [{"line": "Zr 3d5/2", "atom": "Zr1", "which_is": "Zr in C4H14N3Zr, bonded to 3 N, and to 2 N of the surface", "atoms_like_it_with_itself": 1, "bond_lengths_ang": {"N": [2.06, 2.06, 2.14], "surface N": [2.16, 2.59]}, "height_over_the_clean_face's_outermost_heavy_atom_ang": 1.5, "binding_energy_eV": {"r²SCAN": 184.18, "HSE06": 184.14, "PBEsol": 183.85}, "shifts": [{"from": "free Zr(NMe2)4's Zr bonded to 4 N", "eV": {"r²SCAN": -1.04, "HSE06": -1.08, "PBEsol": -1.08}, "initial-state_part_in_r²SCAN_eV": -0.24, "final-state_part_in_r²SCAN_eV": -0.8}], "in_r²SCAN": {"bader_charge_without_and_with_the_hole_e": [2.42, 2.34], "species'_gain_of_bader_electrons_with_the_hole": 0.37, "correction_for_the_hole's_images_already_included_eV": 2.41}}, {"line": "N 1s", "atom": "N2", "which_is": "N in C4H14N3Zr, bonded to 2 H and Zr", "atoms_like_it_with_itself": 1, "bond_lengths_ang": {"H": [1.01, 1.01], "Zr": [2.14]}, "hydrogen_bonds": ["accepted from N, 2.07 Å from the H"], "height_over_the_clean_face's_outermost_heavy_atom_ang": 2.1, "binding_energy_eV": {"r²SCAN": 401.05, "HSE06": 401.06, "PBEsol": 401.13}, "shifts": [{"from": "the substrate's own line", "eV": {"r²SCAN": 0.63, "HSE06": 0.62, "PBEsol": 0.58}, "initial-state_part_in_r²SCAN_eV": 0.0, "final-state_part_in_r²SCAN_eV": 0.63}, {"from": "free NH3's N bonded to 3 H", "eV": {"r²SCAN": -4.47, "HSE06": -4.46, "PBEsol": -4.39}, "initial-state_part_in_r²SCAN_eV": -1.72, "final-state_part_in_r²SCAN_eV": -2.75}], "in_r²SCAN": {"bader_charge_without_and_with_the_hole_e": [-1.4, -1.28], "species'_gain_of_bader_electrons_with_the_hole": 0.17, "correction_for_the_hole's_images_already_included_eV": 2.41}}, {"line": "C 1s", "atom": "C3", "which_is": "C in C4H14N3Zr, bonded to 3 H and N", "atoms_like_it_with_itself": 4, "bond_lengths_ang": {"H": [1.09, 1.1, 1.1], "N": [1.45]}, "height_over_the_clean_face's_outermost_heavy_atom_ang": 2.8, "binding_energy_eV": {"r²SCAN": 289.21, "HSE06": 289.2, "PBEsol": 289.2}, "shifts": [{"from": "free Zr(NMe2)4's C bonded to 3 H and N (the mean of 8 such atoms, at 290.89 eV in r²SCAN, which lie from 290.81 to 290.98)", "eV": {"r²SCAN": -1.68, "HSE06": -1.72, "PBEsol": -1.67}, "initial-state_part_in_r²SCAN_eV": -0.79, "final-state_part_in_r²SCAN_eV": -0.89}], "in_r²SCAN": {"bader_charge_without_and_with_the_hole_e": [0.37, -0.76], "species'_gain_of_bader_electrons_with_the_hole": 0.11, "range_of_the_like_atoms'_initial-state_shifts_from_this_one_eV": [-0.11, 0.2], "correction_for_the_hole's_images_already_included_eV": 2.52}}, {"line": "N 1s", "atom": "N4", "which_is": "N in C4H14N3Zr, bonded to 2 C and Zr", "atoms_like_it_with_itself": 2, "bond_lengths_ang": {"C": [1.44, 1.45], "Zr": [2.06]}, "height_over_the_clean_face's_outermost_heavy_atom_ang": 3.0, "binding_energy_eV": {"r²SCAN": 401.14, "HSE06": 401.15, "PBEsol": 401.36}, "shifts": [{"from": "the substrate's own line", "eV": {"r²SCAN": 0.72, "HSE06": 0.71, "PBEsol": 0.8}, "initial-state_part_in_r²SCAN_eV": 0.42, "final-state_part_in_r²SCAN_eV": 0.3}, {"from": "free Zr(NMe2)4's N bonded to 2 C and Zr", "eV": {"r²SCAN": -1.7, "HSE06": -1.73, "PBEsol": -1.66}, "initial-state_part_in_r²SCAN_eV": -0.91, "final-state_part_in_r²SCAN_eV": -0.79}], "in_r²SCAN": {"bader_charge_without_and_with_the_hole_e": [-1.26, -1.19], "species'_gain_of_bader_electrons_with_the_hole": 0.17, "range_of_the_like_atoms'_initial-state_shifts_from_this_one_eV": [0.0, 0.31], "correction_for_the_hole's_images_already_included_eV": 2.52}}, {"line": "N 1s", "atom": "N5", "which_is": "surface N bonded to 2 H and Si, and to Zr of the species", "atoms_like_it_with_itself": 1, "bond_lengths_ang": {"H": [1.01, 1.02], "Si": [1.76], "species Zr": [2.59]}, "height_over_the_clean_face's_outermost_heavy_atom_ang": 0.1, "binding_energy_eV": {"r²SCAN": 402.56, "HSE06": 402.6, "PBEsol": 402.52}, "shifts": [{"from": "the substrate's own line", "eV": {"r²SCAN": 2.14, "HSE06": 2.16, "PBEsol": 1.97}, "initial-state_part_in_r²SCAN_eV": 1.4, "final-state_part_in_r²SCAN_eV": 0.74}], "in_r²SCAN": {"bader_charge_without_and_with_the_hole_e": [-1.61, -1.44], "correction_for_the_hole's_images_already_included_eV": 2.19}}, {"line": "N 1s", "atom": "N6", "which_is": "surface N bonded to H and Si, and to Zr of the species", "atoms_like_it_with_itself": 1, "bond_lengths_ang": {"H": [1.01], "Si": [1.69], "species Zr": [2.16]}, "hydrogen_bonds": ["accepted from N, 2.27 Å from the H"], "height_over_the_clean_face's_outermost_heavy_atom_ang": 0.1, "binding_energy_eV": {"r²SCAN": 400.15, "HSE06": 400.17, "PBEsol": 400.29}, "shifts": [{"from": "the substrate's own line", "eV": {"r²SCAN": -0.27, "HSE06": -0.26, "PBEsol": -0.26}, "initial-state_part_in_r²SCAN_eV": -0.31, "final-state_part_in_r²SCAN_eV": 0.04}], "in_r²SCAN": {"bader_charge_without_and_with_the_hole_e": [-1.81, -1.49], "correction_for_the_hole's_images_already_included_eV": 2.22}}], "agreement_of_the_functionals": {"shifts_whose_sign_they_agree_on": 8, "shifts_whose_sign_they_disagree_on": 0, "their_mean_span": "0.07 eV, or 5% of the shifts' mean size"}, "clean_face's_top_atoms'_binding_energies_in_r²SCAN_eV": ["N bonded to 2 H and Si, 0.0 Å deep: 402.16", "N bonded to H and 2 Si, 1.5 Å deep: 400.95", "N bonded to 3 Si, 1.2 Å deep: 400.59", "N bonded to 3 Si, 2.9 Å deep: 400.64"], "structure": {"about": "In Å, with z along the outward normal. The atoms with lines are numbered, and the rest of the species and the slab's nearest atoms follow.", "cell_ang": [[13.158, 0.0, 0.0], [-6.579, 11.395, 0.0], [0.0, 0.0, 24.0]], "atoms": ["Zr1 0.00 0.00 0.00", "N2 1.98 -0.52 0.61", "C3 0.75 2.59 1.34", "N4 0.00 1.37 1.54", "N5 0.57 -2.12 -1.37", "N6 -0.89 1.37 -1.41", "C -1.40 -2.45 1.42", "N -1.52 -1.15 0.81", "C -2.78 -0.51 1.12", "H -1.53 -2.40 2.51", "H -2.16 -3.15 1.04", "H -0.41 -2.88 1.22", "H -3.64 -1.09 0.75", "H -2.84 0.48 0.66", "H -2.91 -0.38 2.21", "C -0.29 1.16 2.94", "H 1.02 2.71 0.29", "H 1.69 2.60 1.92", "H 0.18 3.48 1.64", "H -0.84 0.22 3.08", "H 0.63 1.10 3.55", "H -0.90 1.98 3.36", "H 2.63 -1.23 0.32", "H 2.36 -0.09 1.45", "H 1.52 -2.34 -1.12", "H -1.57 2.07 -1.14", "H 0.03 -2.98 -1.27", "Si -0.06 1.56 -2.87", "Si 0.33 -1.39 -2.96", "H 2.86 0.87 -0.65", "H -3.99 -2.74 -0.68", "H -1.71 -0.53 -2.34", "H 0.58 4.42 -1.34", "H -2.53 -2.20 -1.27", "N 1.02 0.18 -2.73", "N -3.47 -2.48 -1.51", "H 3.44 -1.72 -2.17", "H 1.72 2.88 -2.29", "N -1.36 -1.21 -3.02", "H -3.55 2.02 -2.27", "N 0.97 2.91 -2.99", "H 5.17 -1.37 -1.21", "N -0.97 1.59 -4.37", "H 1.72 -4.71 -2.29", "N 0.77 -2.24 -4.39", "N 0.97 -4.66 -2.98", "N 3.19 1.31 -1.51", "N -3.19 2.65 -2.99"]}, "run_times": ["the ground state of a slab in VASP, in PBEsol and then r²SCAN and then HSE06, with its answer to a field (180 atoms): 2,526 s on 16 vCPUs (AMD EPYC).", "a core hole of a slab in VASP, in PBEsol and then r²SCAN and then HSE06, 6 runs (180 atoms): 767 to 1,591 s each on 16 vCPUs (AMD EPYC, Intel Xeon)."]}